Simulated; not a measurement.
{"formula": "Mg2TiRh5B2", "space_group": "P4/mbm", "property": "plasma frequency and Fermi velocity", "method": {"name": "r²SCAN", "program": "The DFT code and BoltzTraP2 26.3.1", "known_error": "In our tests on 28 metals, its plasma frequencies missed the measured ones by 13% in the median and were mostly too high, most of all in the magnets Fe and FeSn, at 1.7 and 2.6 times the measured."}, "notes": ["BoltzTraP2 interpolated the bands from 3630 irreducible k-points. The sums over the Fermi surface are at 300 K, without spin–orbit coupling. The plasma frequency is Drude's, unscreened. All electrons are taken to have one mean free path λ, which isn't calculated. Correlations that make electrons heavier are left out."], "structure": {"cell": {"a": 9.388, "c": 2.936}, "sites": [["Mg", "4g", 0.1764, 0.6764, 0], ["Ti", "2a", 0, 0, 0], ["Rh", "2c", 0, 0.5, 0.5], ["Rh", "8j", 0.071, 0.2163, 0.5], ["B", "4g", 0.3764, 0.8764, 0]], "relaxed_in": "r²SCAN", "starting_structure": "a calculated one from the Materials Cloud three-dimensional crystals database, as copied in the data set Massive Atomic Diversity"}, "values": {"plasma_frequency_eV": 3.53, "rms_fermi_velocity_1e5_m_per_s": 5.32, "resistivity_times_mean_free_path_1e-16_ohm_m2": 22.5, "lowest_plasma_frequency_eV": 2.92, "highest_plasma_frequency_eV": 4.5, "resistivity_times_mean_free_path_along_best_axis_1e-16_ohm_m2": 14.6, "resistivity_times_mean_free_path_along_worst_axis_1e-16_ohm_m2": 30.8}, "ground_state": {"method": "r²SCAN", "program": "dft", "energy_above_hull_meV_per_atom": 2, "magnetic_order": "none"}, "notes_on_the_results": {"notes": ["The plasma frequency is 2.92 eV in the ab plane and 4.50 along c, with a root mean square of 3.53.", "The resistivity times λ is 30.8 × 10⁻¹⁶ Ω m² in the ab plane and 14.6 along c, with a harmonic mean of 22.5."]}, "run_times": {"this_property": ["r²SCAN single point with band energies, 16 runs (20 atoms, 162 k-points): from 10 s (bands at 45 k-points) to 49 s (bands at 690 k-points) on 16 vCPUs (AMD EPYC), summing to 8.5 min.", "BoltzTraP2, band interpolation and Boltzmann transport, 5 runs (20 atoms): from 3 s (11 bands, 45 irreducible k-points) to 14 s (12 bands, 1,380 irreducible k-points) on 4 vCPUs (AMD EPYC), summing to 30 s.", "BoltzTraP2, band interpolation and Boltzmann transport (20 atoms, 12 bands, 3,630 irreducible k-points): 60 s on 32 vCPUs (AMD EPYC).", "Together these used 2.8 vCPU-hours."]}}